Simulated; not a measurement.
{"formula": "SnO", "space_group": "P4/nmm", "property": "point defect", "of": {"defect": "O vacancy"}, "method": {"name": "r²SCAN+rVV10 supercell at one k-point, searched from several starting structures in PBEsol, corrected for its size, and set against HSE06's band edges, with the energies of the states that are stable or nearly so from a larger supercell of 100 atoms", "program": "VASP 6.6.1, with our DFT code for the band edges and the permittivity, and pydefect 0.10.1 for the correction", "known_error": "Seven anion vacancies' levels were 0.6 eV from measured ones on average; formation energies were 0.5 eV off for Schottky and Frenkel pairs, nearly all in halides, and a like calculation of neutral oxygen vacancies was 0.8 eV off; those tests had no larger supercell and no host whose gap r²SCAN closes."}, "notes": ["Charges from +2 to 0 were calculated, in a supercell of 48 atoms whose images lie 9.7 Å apart. There, at one mean-value k-point, away from Γ, VASP relaxed six defect structures with PBEsol, and then, with r²SCAN+rVV10, the best at each charge that the defect held. A relaxation stops, often at its first step in the second functional, once it is predicted to gain under 4 meV more in the first or 8 meV in the second, and that gain is counted. One that runs out of steps may have up to 50 meV left. The size correction (after Kumagai and Oba) uses a static permittivity of 12 to 22 by axis, from our DFT code's perturbation theory with r²SCAN. That functional gives this crystal next to no gap, so the permittivity is a rough one, from a coarse k-mesh that avoids the points of high symmetry.", "O₂ is taken as no richer than at 1000 K and 1 bar, and all else is at 0 K.", "The values leave out spin–orbit coupling."], "caution": "Some of these results are doubtful; see the notes after them.", "structure": {"origin_choice": 2, "cell": {"a": 3.794, "c": 4.767}, "sites": [["Sn", "2c", 0.25, 0.25, 0.2403], ["O", "2a", 0.75, 0.25, 0]], "relaxed_in": "r²SCAN+rVV10", "starting_structure": "a measured one from the Crystallography Open Database"}, "values": {"host_band_gap_eV": 0.27, "stable_charges": [0], "further_charges_may_be_stable": true, "transition_levels": [], "formation_energy_with_fermi_level_at_valence_band_top_eV": {"0": 1.43}, "formation_energy_with_fermi_level_in_mid_gap_eV": 1.43, "growth_for_these_energies": {"favours_the_defect": "most", "chemical_potentials_from_elements_at_0_K_eV": {"O": -2.93}, "in_equilibrium_with": ["the phases into which the crystal would decompose, in its place", "elemental Sn"]}}, "ground_state": {"method": "r²SCAN+rVV10", "program": "our DFT code", "energy_above_hull_meV_per_atom": 39, "magnetic_order": "none"}, "notes_on_the_results": {"notes": ["Aligned by the mean electrostatic potential, HSE06's valence-band top lies 0.16 eV below r²SCAN+rVV10's, and its conduction-band bottom 0.09 eV above r²SCAN+rVV10's, whose gap is 0.02 eV with the supercell's settings. Since its bands meet or nearly do, r²SCAN+rVV10's edges needn't be the same states as HSE06's, so whatever rests on them is rough. Unless it is said below, a deep level stays put while those edges move, so its depth changes by that edge's shift.", "With r²SCAN+rVV10, VASP also relaxed the states that are stable or nearly so in a larger supercell, of 100 atoms whose images lie 12.3 Å apart, and corrected them likewise. That changed their energies by −0.01 eV at +2, 0.00 eV at +1 and +0.01 eV at 0. The results include those changes, while the structures and any other state's energy are the first cell's. Counting from the valence-band top, the first cell alone gave (+2/0) at 0.08 eV. Not all of that is settled.", "At a charge of +2, its 4 nearest Sn (at first 2.22 Å away) move about 0.2 Å outwards, and its 4 nearest O (at first 2.68 Å away) move about 0.25 Å inwards. At a charge of 0, its 4 nearest Sn (at first 2.22 Å away) move about 0.05 Å inwards, and its 4 nearest O (at first 2.68 Å away) move by under 0.05 Å on average.", "These energies put the crystal 39 meV per atom above its competing phases of other formulas, so it is taken as level with them, which narrows the chemical potentials' range or fixes them.", "No run was made at a negative charge, since the search stops where PBEsol shows no level of the defect's own for more electrons, so such a state isn't ruled out. Not every starting structure settled in the search for a distortion that traps an electron at a charge of +2, so a lower state at a charge of +1 may have been missed.", "The charge +1 misses being stable by 0.18 eV. But its hole is taken to move with the valence-band top from r²SCAN to HSE06, which adds 0.16 eV, while those at +2 aren't, in much the same structure. So it may be stable, and its energy and levels aren't settled. Whether a charge more positive than 0 is stable isn't known, since that turns on an energy that this method can't give.", "These numbers aren't settled, and are only for information. With the Fermi level at the valence-band top, the formation energy came out at 1.25 eV at a charge of +2 and 1.52 eV at +1. Counted from the valence-band top, the runs put the level (+2/0) at 0.09 eV.", "The remaining notes are on the crystal's structure and ground state.", "Only estimates put some other structures of this formula higher, so one may still be lower. They rest partly on a stored DFT result in our DFT code's r²SCAN+rVV10, and partly on structures that a learned potential relaxed, and DFT didn't.", "The ground state's bands, in r²SCAN+rVV10, touch or overlap only slightly, and that functional can close a real gap."]}, "run_times": {"this_property": ["Our DFT code, r²SCAN single point, 2 runs (4 atoms): 3 s (150 k-points) and 3 s (588 k-points) on 4 vCPUs (AMD EPYC).", "Our DFT code, r²SCAN single point with band energies, 3 runs (4 atoms): from 3 s (320 k-points, bands at 12 k-points) to 4 s (320 k-points, bands at 175 k-points) on 4 vCPUs (AMD EPYC), summing to 10 s.", "Our DFT code, r²SCAN single point with band energies (4 atoms, 320 k-points, bands at 899 k-points): 4 s on 16 vCPUs (AMD EPYC).", "Our DFT code, HSE06 single point with band energies (4 atoms, 216 k-points, bands at 1 k-point): 10 s on 16 vCPUs (AMD EPYC).", "Our DFT code, r²SCAN DFPT permittivity and Born charges with their ground state (4 atoms, 108 k-points): 29 s on 4 vCPUs (AMD EPYC).", "Our DFT code, r²SCAN DFPT Γ-point phonons with their ground state (4 atoms, 108 k-points): 23 s on 4 vCPUs (AMD EPYC).", "pydefect, finite-size charge corrections, 8 runs: 2 to 3 s each on 4 vCPUs (AMD EPYC), summing to 18 s.", "Its runs, timed or not, include those on the perfect crystal, and any on an element, but not those behind its hull of competing phases."]}}